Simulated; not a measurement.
{"formula": "BiSc(BO3)2", "space_group": "R-3", "property": "point defect", "of": {"defect": "Si on B's site"}, "method": {"name": "HSE06 supercell at one k-point, with the atoms held where r²SCAN left them after a search in PBEsol, and corrected for its size", "program": "VASP 6.6.1, with our DFT code for the band gap and the permittivities, and pydefect 0.10.1 for the correction"}, "notes": ["Charges from +1 to −1 were calculated, in a supercell of 80 atoms whose images lie 9.9 Å apart. There, at one mean-value k-point, away from Γ, VASP relaxed ten defect structures with PBEsol, and then, with r²SCAN, the best at each charge that the defect held. A relaxation stops, often at its first step in the second functional, once it is predicted to gain under 4 meV more in the first or 8 meV in the second, and that gain is counted. One that runs out of steps may have up to 50 meV left. The size correction (after Kumagai and Oba) uses a static permittivity of 19 to 22 by axis.", "Only the nearest neighbours are listed, so longer bonds may be left out.", "In such a compound of Bi, HSE06's gap may be too wide as well as too narrow, and the levels' depths err with it.", "The remaining notes are on the crystal's structure and ground state.", "With spin–orbit coupling a gap in r²SCAN is usually too narrow, so it needn't be nearer the real one than the gap without."], "structure": {"cell": {"a": 4.949, "c": 16.133}, "sites": [["Bi", "3a", 0, 0, 0], ["Sc", "3b", 0, 0, 0.5], ["B", "6c", 0, 0, 0.2438], ["O", "18f", 0.0341, 0.2937, 0.2448]], "relaxed_in": "r²SCAN", "starting_structure": "a calculated one, made by putting other elements into a structure from the Materials Project or the Crystallography Open Database and relaxing it with the learned potential PET-OMat"}, "values": {"host_band_gap_eV": 5.13, "stable_charges": [1, -1], "transition_levels": [{"charges": "+1/-1", "above_valence_band_eV": 3.31, "below_conduction_band_eV": 1.82}]}, "ground_state": {"method": "r²SCAN", "program": "our DFT code", "energy_above_hull_meV_per_atom": 0, "magnetic_order": "none"}, "notes_on_the_results": {"notes": ["VASP then ran HSE06 on three of the defect's structures and on the perfect cell, with the atoms held. Those are the states that were stable in r²SCAN or might become so, and the hybrid hasn't tested any other charge. The valence-band top is the perfect cell's highest level, moved by r²SCAN's step from its k-point to the true top, and the gap of 5.1 eV is HSE06's by our DFT code. These values leave out spin–orbit coupling, which narrows the ground state's gap by 0.79 eV.", "As the Fermi level rises through the gap, the defect's charge goes from +1 to −1. (+1/−1) lies 3.31 eV above the valence-band top and 1.82 eV below the conduction-band bottom. It takes more than one electron at once (negative U), and there the charge 0 lies 0.46 eV higher.", "Counting from the valence-band top, the study from r²SCAN's energies, in the same gap, has (+1/−1) at 3.30 eV.", "At a charge of +1, it has 4 O at 1.67 to 2.03 Å, where B had 3 O at 1.38 Å, and lies 0.9 Å off the site. At a charge of −1, it has 3 O at 1.65 Å, where B had 3 O at 1.38 Å, and lies 0.6 Å off the site.", "The remaining notes are on the crystal's structure and ground state.", "Without spin–orbit coupling, a wide gap in r²SCAN of an oxide of Bi is typically within about 10% of the measured edge of absorption."], "on_the_method": {"known_error": "Twenty donors' levels were 0.13 eV from measured ones on average, but the eight deeper than 0.1 eV were 0.3 off and the worst 1.2."}}, "run_times": {"this_property": ["Our DFT code, r²SCAN single point (10 atoms, 98 k-points): 6 s on 4 vCPUs (AMD EPYC).", "Our DFT code, HSE06 single point with band energies (10 atoms, 4×4×4 k-mesh, bands at 2 k-points): 20 s on 16 vCPUs (AMD EPYC).", "Our DFT code, r²SCAN single point with band energies (10 atoms, 196 k-points, bands at 4 k-points): 7 s on 4 vCPUs (AMD EPYC).", "Our DFT code, r²SCAN DFPT Γ-point phonons, permittivity and Born charges with their ground state (10 atoms, 98 k-points, further k-points of its own for the field's response): 19 s on 16 vCPUs (AMD EPYC).", "pydefect, finite-size charge corrections, 11 runs: 2 to 3 s each on 4 vCPUs, summing to 25 s.", "Its runs, timed or not, include those on the perfect crystal, and the semilocal search for the defect's structures."]}}